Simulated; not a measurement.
{"formula": "YOF", "space_group": "P2_1/c", "property": "point defect", "of": {"defect": "C on O's site"}, "method": {"name": "HSE06 supercell at one k-point, with the atoms held where r²SCAN left them after a search in PBEsol, and corrected for its size", "program": "VASP 6.6.1, with our DFT code for the band gap and the permittivities, and pydefect 0.10.1 for the correction", "known_error": "Only two deep acceptors' levels were checked, which were 0.06 and 0.13 eV deeper than measured; it binds localised holes less deeply than our study in r²SCAN, by up to 2 eV in the widest gaps."}, "notes": ["Charges from +4 to −2 were calculated, in a supercell of 72 atoms whose images lie 10.2 Å apart. There, at one mean-value k-point, away from Γ, VASP relaxed 23 defect structures with PBEsol, and then, with r²SCAN, the best at each charge that the defect held. A relaxation stops, often at its first step in the second functional, once it is predicted to gain under 4 meV more in the first or 8 meV in the second, and that gain is counted. One that runs out of steps may have up to 50 meV left. The size correction (after Kumagai and Oba) uses a static permittivity of 7.5 to 11.3 by axis.", "The remaining notes are on the crystal's structure and ground state.", "The gap in r²SCAN is typically 20 to 30% too narrow, by our tests."], "caution": "Some of these results are doubtful; see the notes after them.", "structure": {"cell": {"a": 5.607, "b": 5.502, "c": 5.596, "beta": 99.7}, "sites": [["Y", "4e", 0.1953, 0.0245, 0.2863], ["O", "4e", 0.036, 0.7478, 0.51], ["F", "4e", 0.4468, 0.1868, 0.6422]], "relaxed_in": "r²SCAN", "starting_structure": "a calculated one from the Alexandria database"}, "values": {"host_band_gap_eV": 6.66, "stable_charges": [4, 2, 1, 0, -1, -2], "further_charges_may_be_stable": true, "transition_levels": [{"charges": "+4/+2", "above_valence_band_eV": 2.44, "below_conduction_band_eV": 4.22}, {"charges": "+2/+1", "above_valence_band_eV": 2.85, "below_conduction_band_eV": 3.81}, {"charges": "+1/0", "above_valence_band_eV": 3.23, "below_conduction_band_eV": 3.43}, {"charges": "0/-1", "above_valence_band_eV": 3.64, "below_conduction_band_eV": 3.02}, {"charges": "-1/-2", "above_valence_band_eV": 4.47, "below_conduction_band_eV": 2.19}]}, "ground_state": {"method": "r²SCAN", "program": "our DFT code", "energy_above_hull_meV_per_atom": 6, "magnetic_order": "none"}, "notes_on_the_results": {"notes": ["VASP then ran HSE06 on eight of the defect's structures and on the perfect cell, with the atoms held. Those are the states that were stable in r²SCAN or might become so, and the hybrid hasn't tested any other charge. The valence-band top is the perfect cell's highest level, moved by r²SCAN's step from its k-point to the true top, and the gap of 6.7 eV is HSE06's by our DFT code.", "As the Fermi level rises through the gap, the defect's charge goes from +4 to +2, then +1, then 0, then −1, then −2. (+4/+2) lies 2.44 eV above the valence-band top and 4.22 eV below the conduction-band bottom. It takes more than one electron at once (negative U), and there the charge +3 lies 0.32 eV higher. (+2/+1) lies 2.85 eV above the valence-band top and 3.81 eV below the conduction-band bottom. (+1/0) lies 3.23 eV above the valence-band top and 3.43 eV below the conduction-band bottom. (0/−1) lies 3.64 eV above the valence-band top and 3.02 eV below the conduction-band bottom. (−1/−2) lies 4.47 eV above the valence-band top and 2.19 eV below the conduction-band bottom.", "Counting from the valence-band top, the study from r²SCAN's energies, in the same gap, has (+4/+2) at 2.35 eV; (+2/+1) at 2.78 eV; (+1/0) at 3.06 eV; (0/−1) unsettled at 3.60 eV; (−1/−2) at 4.52 eV. That study's energy at a charge of −1 isn't plain r²SCAN's, whose self-interaction tends to spread a carrier. The trapped hole's energy is taken from its orbital, as calculated in the same structure without that carrier.", "At a charge of −2, it has 4 Y at 2.18 to 2.22 Å, where O had 4 Y at 2.23 to 2.28 Å. At a charge of −1, with one unpaired electron and 49% of the atoms' spin on one C, it has 4 Y at 2.25 to 2.28 Å, where O had 4 Y at 2.23 to 2.28 Å. At a charge of 0, with two unpaired electrons and 55% of the atoms' spin on one C, it has 4 Y at 2.30 to 2.40 Å and 4 O at 2.79 Å, where O had 4 Y at 2.23 to 2.28 Å and 4 O at 2.76 to 2.80 Å. At a charge of +1, with one unpaired electron and 53% of the atoms' spin on one C, it has 1 O at 1.45 Å and 2 Y at 2.29 Å, where O had 4 Y at 2.23 to 2.28 Å (of which 2 Y are now 2.50 to 2.70 Å away), and lies 0.6 Å off the site, and one O atom has moved 0.8 Å towards the defect's site. At a charge of +2, with two unpaired electrons and 53% of the atoms' spin on one C, it has 1 O at 1.35 Å and 2 Y at 2.41 to 2.47 Å, where O had 4 Y at 2.23 to 2.28 Å (of which 2 Y are now 2.56 to 2.62 Å away), and lies 0.4 Å off the site, and one O atom has moved 1.0 Å towards the defect's site.", "At a charge of +4, HSE06 leaves a force of 0.8 eV/Å, net of any in the perfect cell, on an atom, so that state might gain up to some tenths of an eV by relaxing. With self-interaction taken out, the study in r²SCAN traps a hole 4.52 eV from the valence-band top, at a charge of −1. Methods can differ by half an eV or more on such a carrier, even on one structure.", "No charge more positive than +4 was calculated, though it may reach one, so a level may be missing. Each charge's spin was chosen at a k-point that splits degenerate levels, and in PBEsol unless another came close there, so a higher one may be the true one. Only the nearest neighbours are listed, so longer bonds may be left out.", "HSE06 often makes so wide a gap too narrow, by a few tenths of an eV or, in the widest, by over 2 eV, so levels may lie further from one edge or both than is given, and one just inside the true gap may be missed.", "The remaining notes are on the crystal's structure and ground state.", "The crystal lies 6 meV per atom above another structure of this formula, a measured one (COD 2106385) in space group R-3m."]}, "run_times": {"this_property": ["Our DFT code, r²SCAN single point (12 atoms, 60 k-points): 8 s on 4 vCPUs (AMD EPYC).", "Our DFT code, HSE06 single point with band energies (12 atoms, 36 k-points, bands at 5 k-points): 42 s on 16 vCPUs (AMD EPYC).", "Our DFT code, r²SCAN single point with band energies (12 atoms, 126 k-points, bands at 4 k-points): 10 s on 4 vCPUs (AMD EPYC).", "Our DFT code, r²SCAN DFPT Γ-point phonons, permittivity and Born charges with their ground state (12 atoms, 60 k-points, further k-points of its own for the field's response): 19 s on 16 vCPUs (AMD EPYC).", "pydefect, finite-size charge corrections, 38 runs: 2 to 3 s each on 4 vCPUs, summing to 94 s.", "Its runs, timed or not, include those on the perfect crystal, and the semilocal search for the defect's structures."]}}